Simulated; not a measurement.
{"molecule": "AsH2(SiMe3)", "what": "How (trimethylsilyl)arsine ionises, takes up an electron and breaks into ions, in the gas", "formula": "C3H11AsSi", "ligands": {"SiMe3": "trimethylsilyl"}, "about": "Each species is calculated as one molecule in vacuum, in its lowest form found. Molecules are chosen to fill series, and some have never been made.", "series": ["The ions of MH2(SiMe3), in the gas", "The ions of As(SiMe3)X2, in the gas", "The ions of AsH2X, in the gas", "Ions by the loss of H from MH2(SiMe3), in the gas", "Ions by the loss of X from As(SiMe3)X2, in the gas", "Ions by the loss of H from AsH2X, in the gas", "Ions by the loss of SiMe3 from MH2(SiMe3), in the gas", "Ions by the loss of SiMe3 from As(SiMe3)X2, in the gas", "Ions by the loss of X from AsH2X, in the gas"], "method": {"program": "PySCF 2.15.1, with density fitting. Our own code converges most of its orbitals, by direct minimisation, moves the atoms, and does some of its sums in a faster order.", "structures": "Relaxed in ωB97X-D3(BJ) and def2-TZVP (def2-SVP on C and H past 12 atoms), with core potentials beyond Kr, and with diffuse s and p functions for an anion. Differences of its forces gave the harmonic vibrations. Hirshfeld's charges and spins rest on spherical, spin-restricted Hartree–Fock atoms in their ground configurations, with fractional fillings.", "search": "A neutral's shapes, conformers and spins were searched with the learned potential OrbMol-v2, and then with DFT. Each ion was relaxed in its likely spins, first in def2-SVP, from the neutral's structure, from forms that the potential proposed and, with up to 8 atoms, from stretched and bent ones. It's the lowest form that any start reached, even if its bonds changed. Other isomers weren't searched for, and may lie lower.", "energies": "Differences of single points on those structures, with all electrons and scalar relativity (X2C), in x2c-TZVPPall with diffuse s, p and d functions (on H, x2c-TZVPall with a diffuse s). Each electronic state is the lowest found in ωB97X-D3(BJ), and the other methods start from it. Open shells are unrestricted, and so is a singlet where that was found to lower it. The main method is ωB97M-V, whose VV10 term is added after convergence, and B2GP-PLYP is a double hybrid. Each species has the spin that is lowest in ωB97M-V, unless all three other functionals put another lower. PBE0, and r²SCAN more so, tend to spread a hole or an extra electron too widely, which makes such ions too stable. An anion counts only if it holds its electron, in ωB97M-V and at its own structure, since the energy of one that doesn't depends on the basis.", "CCSD(T)": "On BHandHLYP's determinant of the same state, in x2c-QZVPPall with diffuse s to f functions (on H, x2c-TZVPPall with diffuse s and p). The empty orbitals are cut to the natural ones with fillings over about 10⁻⁴, and MP2 adds the rest. The valence is correlated, with the outer core of groups 1 to 12 and the filled d shell of groups 13 and 14. It isn't extrapolated to a complete basis.", "shared_terms": "Every method's value includes the same spin–orbit shift, from two-component X2C with Boettger's screening, in a split-valence basis, with 30% exact and 70% non-collinear Slater exchange, whose spin part is scaled where a transition metal's spin would otherwise change. In tests that scaling itself lowered a state by up to 0.14 eV (2% of an ionisation energy), and which states had it isn't recorded. The shift can also miss much of a degenerate level's lowering, which matters most in small radicals of heavy metals. Adiabatic values and thresholds are for 0 K, with the same unscaled zero-point energies. Vertical ones have none. An affinity is positive where the anion lies below the neutral.", "neutrals_whose_search_was_refined_in_PBE0-D3(BJ)_in_dft": ["AsH2(SiMe3)", "AsH2", "SiMe3"]}, "checks_against_measurements": ["On 58 measured vertical ionisation energies of main-group molecules (all closed-shell, and mostly halides, hydrides and organics), ωB97M-V is off by a mean of 0.14 eV (1.3%), which passes the limit of 3% that was set beforehand, as do its trends. It had no case like this one, so this counts as unchecked.", "On 34 measured adiabatic ionisation energies of main-group molecules (mostly small hydrides, halides and alkyls, and none of Ga, In, Sn or Zn), ωB97M-V is off by a mean of 0.16 eV (1.6%), which passes the limit of 3% that was set beforehand, as do its trends. It had no case like this one, so this counts as unchecked.", "On 16 measured thresholds of dissociative ionisation (of halomethanes, three hydrides and three carbonyls), ωB97M-V is off by a mean of 0.25 eV (2.1%), which passes the limit of 3% that was set beforehand, as do its trends. It had no case like this one, so this counts as unchecked.", "Vertical affinities and the other thresholds have no check of their own."], "check_of_the_search": "120 of these molecules, of up to 25 atoms, were drawn at random and calculated again from other starts, with twice the search. Of 63 main-group ones, 59 kept their ionisation energies and adiabatic affinity within 0.05 eV (about 0.5% of an ionisation energy), and in 1 a value changed by over 0.2 eV or only one search found the ion. Of 57 with a transition metal, 54 kept their ionisation energies and adiabatic affinity within 0.05 eV (about 0.5% of an ionisation energy), and in none a value changed by over 0.2 eV or only one search found the ion.", "check_in_a_second_code": "Psi4 1.11 repeated ωB97M-V's single points for 56 small molecules drawn at random, from its own first guess and with no search for the electronic state. Of 99 adiabatic ionisation energies and affinities, 88 agree within 0.02 eV (about 0.2% of an ionisation energy, or 1% of an affinity), and 9 differ by over 0.1 eV. In 8 of those Psi4's total energies are the higher, as they would be if it stopped in a higher state. The median difference is 0.3 meV. ", "ionisation": {"vertical_ionisation_energy": {"eV": {"ωB97M-V": 8.89, "PBE0-D3(BJ)": 8.81, "r²SCAN-D4": 8.78, "B2GP-PLYP-D3(BJ)": 8.89, "CCSD(T)": 9.0}, "agreement": "They agree on its sign, and span 0.22 eV (2% of ωB97M-V's).", "of_which_eV": {"spin–orbit": 0.0}}, "adiabatic_ionisation_energy": {"eV": {"ωB97M-V": 8.12, "PBE0-D3(BJ)": 8.07, "r²SCAN-D4": 8.07, "B2GP-PLYP-D3(BJ)": 8.09, "CCSD(T)": 8.21}, "agreement": "They agree on its sign, and span 0.14 eV (2% of ωB97M-V's).", "of_which_eV": {"zero-point": -0.02, "spin–orbit": 0.0}}, "the_ion's_relaxation_from_the_neutral's_structure_in_ωB97M-V_eV": -0.76, "the_orbital_that_is_emptied_in_ωB97M-V": {"percent_on": {"As 4p": 68, "Si 3p": 11, "C 2p": 8, "As 4s": 6, "H 1s": 4}, "rms_radius_Å": 1.9, "without_that_electron_it_is_a": "doublet"}}, "attachment": {"notes": ["At the neutral's structure, AsH2(SiMe3)⁻ isn't bound in these calculations, so no vertical affinity is given.", "No form of AsH2(SiMe3)⁻ was found that holds its electron and lies less than 1 eV above AsH2(SiMe3), in ωB97X-D3(BJ) and without zero-point energy."]}, "breaking": {"a_threshold_is": "The least energy that an electron has to bring, for two parts at rest in their lowest forms. An ion can appear later than that, since no barrier or rate of breaking is calculated, and attachment happens only at the molecule's resonances, which aren't calculated either. A negative threshold means that the step gives out energy. To break a bond into neutrals or an ion pair, an electron usually has to excite the molecule first, which can take several eV more than the energy given. Only the breaks that are listed were calculated, and another, such as one within a ligand or the loss of H2 or HX, may need less.", "breaks": [{"parts": [{"species": "AsH(SiMe3)", "name": "hydrido(trimethylsilyl)arsenic", "spins": {"AsH(SiMe3)": "doublet", "AsH(SiMe3)⁺": "singlet", "AsH(SiMe3)⁻": "singlet"}, "in_ωB97M-V_eV": {"adiabatic ionisation energy, to AsH(SiMe3)⁺ (rearranged)": 7.35, "adiabatic electron affinity": 1.54}, "notes": ["AsH(SiMe3)⁺ has 1 new As–C contact at a bonding distance (2.06 Å).", "In the search's def2-SVP, the lowest form with the neutral's bonds is a singlet 0.9 eV higher, which may not be a minimum."]}, {"species": "H", "name": "hydrogen atom", "spins": {"H": "doublet", "H⁺": "singlet", "H⁻": "singlet"}, "in_ωB97M-V_eV": {"adiabatic ionisation energy": 13.45, "adiabatic electron affinity": 0.76}}], "thresholds": [{"bond dissociation energy at 0 K": "AsH2(SiMe3) → AsH(SiMe3) + H", "eV": {"ωB97M-V": 3.1, "PBE0-D3(BJ)": 3.03, "r²SCAN-D4": 3.05, "B2GP-PLYP-D3(BJ)": 3.03, "CCSD(T)": 3.11}, "agreement": "They agree on its sign, and span 0.08 eV (3% of ωB97M-V's).", "of_which_eV": {"zero-point": -0.24, "spin–orbit": 0.0}}, {"dissociative ionisation": "e⁻ + AsH2(SiMe3) → AsH(SiMe3)⁺ (rearranged) + H + 2 e⁻", "eV": {"ωB97M-V": 10.45, "PBE0-D3(BJ)": 10.36, "r²SCAN-D4": 10.45, "B2GP-PLYP-D3(BJ)": 10.45, "CCSD(T)": 10.61}, "agreement": "They agree on its sign, and span 0.25 eV (2% of ωB97M-V's).", "of_which_eV": {"zero-point": -0.2, "spin–orbit": 0.0}, "dissociation_energy_of_AsH2(SiMe3)⁺_into_these_in_ωB97M-V_eV": 2.34}, {"dissociative ionisation": "e⁻ + AsH2(SiMe3) → AsH(SiMe3) + H⁺ + 2 e⁻", "eV": {"ωB97M-V": 16.55, "PBE0-D3(BJ)": 16.67, "r²SCAN-D4": 16.66, "B2GP-PLYP-D3(BJ)": 16.61, "CCSD(T)": 16.71}, "agreement": "They agree on its sign, and span 0.16 eV (1% of ωB97M-V's).", "of_which_eV": {"zero-point": -0.24, "spin–orbit": 0.0}, "dissociation_energy_of_AsH2(SiMe3)⁺_into_these_in_ωB97M-V_eV": 8.43}, {"dissociative attachment": "e⁻ + AsH2(SiMe3) → AsH(SiMe3)⁻ + H", "eV": {"ωB97M-V": 1.55, "PBE0-D3(BJ)": 1.54, "r²SCAN-D4": 1.54, "B2GP-PLYP-D3(BJ)": 1.52, "CCSD(T)": 1.48}, "agreement": "They agree on its sign, and span 0.07 eV (5% of ωB97M-V's).", "of_which_eV": {"zero-point": -0.27, "spin–orbit": 0.0}}, {"dissociative attachment": "e⁻ + AsH2(SiMe3) → AsH(SiMe3) + H⁻", "eV": {"ωB97M-V": 2.34, "PBE0-D3(BJ)": 2.44, "r²SCAN-D4": 2.37, "B2GP-PLYP-D3(BJ)": 2.52, "CCSD(T)": 2.39}, "agreement": "They agree on its sign, and span 0.18 eV (8% of ωB97M-V's).", "of_which_eV": {"zero-point": -0.24, "spin–orbit": 0.0}}, {"ion pair": "e⁻ + AsH2(SiMe3) → AsH(SiMe3)⁺ (rearranged) + H⁻ + e⁻", "eV": {"ωB97M-V": 9.69, "PBE0-D3(BJ)": 9.78, "r²SCAN-D4": 9.77, "B2GP-PLYP-D3(BJ)": 9.94, "CCSD(T)": 9.89}, "agreement": "They agree on its sign, and span 0.25 eV (3% of ωB97M-V's).", "of_which_eV": {"zero-point": -0.2, "spin–orbit": 0.0}}]}, {"parts": [{"species": "AsH2", "name": "arsenic dihydride", "spins": {"AsH2": "doublet", "AsH2⁺": "singlet", "AsH2⁻": "singlet"}, "in_ωB97M-V_eV": {"adiabatic ionisation energy": 9.31, "adiabatic electron affinity": 1.19}}, {"species": "SiMe3", "name": "trimethylsilyl radical", "spins": {"SiMe3": "doublet", "SiMe3⁺": "singlet", "SiMe3⁻": "singlet"}, "in_ωB97M-V_eV": {"adiabatic ionisation energy": 6.05, "adiabatic electron affinity": 0.92}}], "thresholds": [{"bond dissociation energy at 0 K": "AsH2(SiMe3) → AsH2 + SiMe3", "eV": {"ωB97M-V": 2.99, "PBE0-D3(BJ)": 2.91, "r²SCAN-D4": 2.8, "B2GP-PLYP-D3(BJ)": 2.94, "CCSD(T)": 2.92}, "agreement": "They agree on its sign, and span 0.19 eV (6% of ωB97M-V's).", "of_which_eV": {"zero-point": -0.14, "spin–orbit": 0.0}}, {"dissociative ionisation": "e⁻ + AsH2(SiMe3) → AsH2⁺ + SiMe3 + 2 e⁻", "eV": {"ωB97M-V": 12.3, "PBE0-D3(BJ)": 12.4, "r²SCAN-D4": 12.47, "B2GP-PLYP-D3(BJ)": 12.29, "CCSD(T)": 12.27}, "agreement": "They agree on its sign, and span 0.20 eV (2% of ωB97M-V's).", "of_which_eV": {"zero-point": -0.13, "spin–orbit": -0.01}, "dissociation_energy_of_AsH2(SiMe3)⁺_into_these_in_ωB97M-V_eV": 4.18}, {"dissociative ionisation": "e⁻ + AsH2(SiMe3) → AsH2 + SiMe3⁺ + 2 e⁻", "eV": {"ωB97M-V": 9.04, "PBE0-D3(BJ)": 9.14, "r²SCAN-D4": 9.1, "B2GP-PLYP-D3(BJ)": 9.1, "CCSD(T)": 9.18}, "agreement": "They agree on its sign, and span 0.14 eV (2% of ωB97M-V's).", "of_which_eV": {"zero-point": -0.15, "spin–orbit": 0.0}, "dissociation_energy_of_AsH2(SiMe3)⁺_into_these_in_ωB97M-V_eV": 0.92}, {"dissociative attachment": "e⁻ + AsH2(SiMe3) → AsH2⁻ + SiMe3", "eV": {"ωB97M-V": 1.8, "PBE0-D3(BJ)": 1.74, "r²SCAN-D4": 1.64, "B2GP-PLYP-D3(BJ)": 1.81, "CCSD(T)": 1.7}, "agreement": "They agree on its sign, and span 0.17 eV (9% of ωB97M-V's).", "of_which_eV": {"zero-point": -0.15, "spin–orbit": 0.0}}, {"dissociative attachment": "e⁻ + AsH2(SiMe3) → AsH2 + SiMe3⁻", "eV": {"ωB97M-V": 2.07, "PBE0-D3(BJ)": 2.19, "r²SCAN-D4": 2.12, "B2GP-PLYP-D3(BJ)": 2.17, "CCSD(T)": 2.01}, "agreement": "They agree on its sign, and span 0.18 eV (9% of ωB97M-V's).", "of_which_eV": {"zero-point": -0.19, "spin–orbit": 0.0}}, {"ion pair": "e⁻ + AsH2(SiMe3) → AsH2⁻ + SiMe3⁺ + e⁻", "eV": {"ωB97M-V": 7.85, "PBE0-D3(BJ)": 7.98, "r²SCAN-D4": 7.93, "B2GP-PLYP-D3(BJ)": 7.98, "CCSD(T)": 7.96}, "agreement": "They agree on its sign, and span 0.13 eV (2% of ωB97M-V's).", "of_which_eV": {"zero-point": -0.17, "spin–orbit": 0.0}}]}], "notes": ["In ωB97M-V the lowest dissociative ionisation here is e⁻ + AsH2(SiMe3) → AsH2 + SiMe3⁺ + 2 e⁻, at 9.04 eV. It's the lowest in the other methods too.", "In ωB97M-V the lowest dissociative attachment here is e⁻ + AsH2(SiMe3) → AsH(SiMe3)⁻ + H, at 1.55 eV. It's the lowest in the other methods too."]}, "structures": [{"species": "AsH2(SiMe3)", "spin": "singlet", "in_ωB97X-D3(BJ)": {"parts": [{"part": "As", "count": 1, "Hirshfeld_charge_e": -0.04}, {"part": "H", "count": 2, "distances_Å": {"As–H": 1.52}, "Hirshfeld_charge_e": -0.02}, {"part": "SiMe3", "count": 1, "distances_Å": {"As–Si": 2.353}, "Hirshfeld_charge_e": 0.07}], "angles_degrees": {"H–As–H": [93], "H–As–Si": [93]}, "zero_point_energy_eV": 3.48, "atoms_Å": "As 0.000 0.000 0.000; H -0.909 -0.281 1.185; H 1.017 0.746 0.849; C -1.472 3.049 0.909; Si -1.154 1.966 -0.584; C -0.098 2.879 -1.831; C -2.777 1.448 -1.362; H -2.013 3.965 0.617; H -2.078 2.519 1.659; H -0.527 3.349 1.387; H -0.603 3.800 -2.167; H 0.873 3.166 -1.395; H 0.099 2.256 -2.717; H -2.608 0.809 -2.244; H -3.398 0.884 -0.648; H -3.351 2.331 -1.686"}}, {"species": "AsH2(SiMe3)⁺", "spin": "doublet", "⟨S²⟩_in_ωB97M-V": 0.75, "starts_relaxed": {"by the learned potential": 22, "by DFT": 2}, "in_ωB97X-D3(BJ)": {"parts": [{"part": "As", "count": 1, "Hirshfeld_charge_e": 0.38, "Hirshfeld_spin": 0.83}, {"part": "H", "count": 2, "distances_Å": {"As–H": 1.502}, "Hirshfeld_charge_e": 0.06, "Hirshfeld_spin": 0.03}, {"part": "SiMe3", "count": 1, "distances_Å": {"As–Si": 2.456}, "Hirshfeld_charge_e": 0.51, "Hirshfeld_spin": 0.12}], "angles_degrees": {"H–As–H": [102], "H–As–Si": [119]}, "zero_point_energy_eV": 3.457, "atoms_Å": "As 0.000 0.000 0.000; H -0.687 -0.901 0.985; H 1.351 0.191 0.628; C -1.434 2.917 0.729; Si -1.205 1.967 -0.843; C 0.002 2.678 -2.042; C -2.729 1.211 -1.555; H -1.978 3.844 0.470; H -2.042 2.373 1.467; H -0.479 3.212 1.188; H -0.432 3.604 -2.457; H 0.956 2.949 -1.564; H 0.200 1.998 -2.884; H -2.505 0.546 -2.402; H -3.311 0.657 -0.803; H -3.371 2.026 -1.933"}}], "run_times": ["ωB97X-D3(BJ) relaxations of a neutral species, with its vibrations, and its single points in four functionals and with spin–orbit coupling, and its ions at that structure, its Hartree–Fock orbitals and its dipole in small fields, in PySCF, 2 runs (15 to 16 atoms): 423 to 543 s each on 8 vCPUs (AMD EPYC).", "CCSD(T) in a quadruple-zeta basis, in PySCF, 12 runs (13 to 16 atoms): 74 to 1,410 s each on 8 vCPUs (AMD EPYC, Intel Xeon).", "search over the ions' shapes, conformers and spins, with the learned potential OrbMol-v2, 4 runs (3 to 16 atoms): 16 to 84 s each on 4 vCPUs (AMD EPYC).", "ωB97X-D3(BJ) relaxations of a cation, with its vibrations, and its single points in four functionals and with spin–orbit coupling, in PySCF, 2 runs (15 to 16 atoms): 591 to 615 s each on 8 vCPUs (AMD EPYC).", "ωB97X-D3(BJ) relaxations of an anion, in PySCF (16 atoms): 260 s on 8 vCPUs (AMD EPYC).", "search over shapes, conformers and spins, with the learned potential OrbMol-v2 (15 atoms): 21 s on 4 vCPUs (AMD EPYC).", "ωB97X-D3(BJ) relaxations of an anion, with its vibrations, and its single points in four functionals and with spin–orbit coupling, in PySCF (15 atoms): 690 s on 8 vCPUs (AMD EPYC).", "ωB97X-D3(BJ) relaxations of a neutral species, with its vibrations, and its single points in four functionals and with spin–orbit coupling, and its ions at that structure, its Hartree–Fock orbitals and its dipole in small fields, in PySCF, 3 runs (1 to 13 atoms): 6 to 498 s each on 4 vCPUs (AMD EPYC).", "CCSD(T) in a quadruple-zeta basis, in PySCF, 6 runs (1 to 3 atoms): 4 to 17 s each on 4 vCPUs (AMD EPYC, Intel Xeon).", "ωB97X-D3(BJ) relaxations of a cation, with its vibrations, and its single points in four functionals and with spin–orbit coupling, in PySCF, 3 runs (1 to 13 atoms): 4 to 216 s each on 4 vCPUs (AMD EPYC).", "ωB97X-D3(BJ) relaxations of an anion, with its vibrations, and its single points in four functionals and with spin–orbit coupling, in PySCF, 3 runs (1 to 13 atoms): 4 to 260 s each on 4 vCPUs (AMD EPYC)."]}